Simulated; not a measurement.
{"formula": "Hf2Pt2Sn", "space_group": "P4/mbm", "property": "plasma frequency and Fermi velocity", "method": {"name": "r²SCAN", "program": "The DFT code and BoltzTraP2 26.3.1", "known_error": "In our tests on 28 metals, its plasma frequencies missed the measured ones by 13% in the median and were mostly too high, most of all in the magnets Fe and FeSn, at 1.7 and 2.6 times the measured."}, "notes": ["BoltzTraP2 interpolated the bands from 120 irreducible k-points. The sums over the Fermi surface are at 300 K, without spin–orbit coupling. The plasma frequency is Drude's, unscreened. All electrons are taken to have one mean free path λ, which isn't calculated. Correlations that make electrons heavier are left out."], "values": {"plasma_frequency_eV": 4.37, "rms_fermi_velocity_1e5_m_per_s": 6.18, "resistivity_times_mean_free_path_1e-16_ohm_m2": 16.8, "lowest_plasma_frequency_eV": 3.27, "highest_plasma_frequency_eV": 5.99, "resistivity_times_mean_free_path_along_best_axis_1e-16_ohm_m2": 9.35, "resistivity_times_mean_free_path_along_worst_axis_1e-16_ohm_m2": 28.0}, "structure": {"cell": {"a": 7.5, "c": 3.413}, "sites": [["Hf", "4g", 0.1664, 0.6664, 0], ["Pt", "4h", 0.3694, 0.8694, 0.5], ["Sn", "2b", 0, 0, 0.5]], "relaxed_in": "r²SCAN", "starting_structure": "a calculated one from the Open Quantum Materials Database"}, "ground_state": {"method": "r²SCAN", "program": "dft", "energy_above_hull_meV_per_atom": 159, "magnetic_order": "none"}, "notes_on_the_results": {"notes": ["The plasma frequency is 3.27 eV in the ab plane and 5.99 along c, with a root mean square of 4.37. On their own k-mesh, these sums have 0.37 states per eV and atom at the Fermi level.", "The resistivity times λ is 28.0 × 10⁻¹⁶ Ω m² in the ab plane and 9.35 along c, with a harmonic mean of 16.8.", "The remaining notes are on the crystal's structure and ground state.", "Another structure of this formula, one built by analogy in space group P4_2/mnm, lies 45 meV per atom below the crystal."]}, "run_times": {"this_property": ["r²SCAN single point with band energies (10 atoms, 224 k-points, bands at 54 k-points): 31 s on 4 vCPUs (Intel Xeon).", "r²SCAN single point with band energies, 2 runs (10 atoms, 224 k-points): 11 s (bands at 120 k-points) and 13 s (bands at 320 k-points) on 16 vCPUs.", "BoltzTraP2, band interpolation and Boltzmann transport, 2 runs (10 atoms, 7 bands): 9 s (54 irreducible k-points) and 9 s (120 irreducible k-points) on 4 vCPUs (AMD EPYC).", "Together these used 9.7 vCPU-minutes."]}}